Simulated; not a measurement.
{"formula": "Pd4AuBi2", "space_group": "C2/m", "property": "orbital make-up of the electronic states", "method": {"name": "r²SCAN, with Löwdin's projections of the states", "program": "our DFT code", "known_error": "In our tests on 61 crystals, our DFT code and VASP agreed within 0.05 eV on a centre and 1 point on a share nine times in ten, but another choice of orbitals often changes a share by 10 to 60% of itself, and typically moves a centre by 0.1 eV, or by 0.3 for an early metal's d and 0.7 for a metal's p."}, "notes": ["Our DFT code projects the states on free atoms' orbitals, made orthogonal by Löwdin's method, and our own script averages over energy, so counts and shares are approximate.", "A shell's centre is the mean energy of the middle 80% of its filled states, over all its element's atoms, and its marks are the means around their 10% and 90% points. Its count includes its share of the bonds, so a formally empty shell has one too.", "Energies are from the Fermi level, and states are counted down to −12 eV, or −17 for Bi 6s and Bi 6p. A shell may have gaps between its marks, so its centre is a mean and needn't be a level. Weight in a distant band can pull a mark far out, and the centre too.", "Densities of states are of both spins, and are converged to about 5%, except beside narrow peaks and in dips. Those at the Fermi level are averaged over about 0.1 eV, so beside a steep edge they take in its tail.", "The rest of the states lies in shells that aren't named, such as most elements' outer s, or in no orbital, as between the atoms. Most metals' empty p shells aren't projected on, so their neighbours' counts and shares take in part of that weight.", "These states are calculated without spin–orbit coupling, which would split Au 5d and Bi 6p."], "values": {"filled_shells": {"Pd 4d": {"electrons_per_atom": 9.4, "centre_eV": -2.68, "lower_mark_eV": -4.7, "upper_mark_eV": -1.2}, "Au 5d": {"electrons_per_atom": 9.7, "centre_eV": -4.37, "lower_mark_eV": -5.5, "upper_mark_eV": -2.2}, "Bi 6s": {"electrons_per_atom": 1.8, "centre_eV": -11.07, "lower_mark_eV": -12.2, "upper_mark_eV": -2.9}, "Bi 6p": {"electrons_per_atom": 3.1, "centre_eV": -3.85, "lower_mark_eV": -6.0, "upper_mark_eV": -0.7}}, "states_at_the_fermi_level_per_eV_per_atom": 0.45, "mean_states_per_eV_per_atom_in_ranges_from_the_fermi_level": {"−1.5 to 0 eV": 0.82, "−0.3 to 0 eV": 0.48, "0 to 0.3 eV": 0.41, "0 to 1.5 eV": 0.36}, "shares_at_the_fermi_level_percent": {"Pd 4d": 43, "Bi 6p": 35, "Bi 6s": 4, "Au 5d": 3, "the rest": 15}, "states_at_the_fermi_level_per_eV_per_atom_of_its_element": {"Pd 4d": 0.34, "Au 5d": 0.091, "Bi 6s": 0.059, "Bi 6p": 0.55}}, "structure": {"cell": {"a": 14.279, "b": 6.17, "c": 6.777, "beta": 117.71}, "sites": [["Pd", "4g", 0, 0.2428, 0], ["Pd", "4i", 0.1282, 0, 0.849], ["Pd", "8j", 0.2326, 0.2419, 0.2596], ["Au", "4i", 0.3927, 0, 0.6094], ["Bi", "4i", 0.1019, 0, 0.4032], ["Bi", "4i", 0.3672, 0, 0.1312]], "relaxed_in": "r²SCAN", "starting_structure": "a calculated one, made by putting other elements into a structure from the Materials Project or the Crystallography Open Database and relaxing it with the learned potential PET-OMat"}, "ground_state": {"method": "r²SCAN", "program": "our DFT code", "energy_above_hull_meV_per_atom": 23, "magnetic_order": "none"}, "notes_on_the_results": {"notes": ["Within 1.5 eV of the Fermi level the density of states, per eV and atom and averaged over about 0.1 eV, is highest (1.54) at −1.20 eV. Within 1.5 eV of the Fermi level it is lowest (0.31) at the upper end of that range."]}, "run_times": {"this_property": ["Our DFT code, r²SCAN single point with density of states (14 atoms, 294 k-points, 1,584-point k-mesh for the density of states): 2.2 min on 16 vCPUs (Intel Xeon)."]}}